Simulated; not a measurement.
{"formula": "SrAl2SnSi", "space_group": "P3m1", "property": "optical response and colour of a metal", "method": {"name": "r²SCAN", "program": "dft", "known_error": "In our tests on 21 metals, its reflectance near 633 nm missed the measured one by 4 percentage points in the median, but by 19 to 28 in copper, TiN and AuAl₂, and in an earlier test by 38 in VN."}, "notes": ["The spectrum is that of independent particles, without local fields or spin–orbit coupling. The free electrons' damping isn't calculated, but taken as 0.1 eV. The transitions between bands are smeared by 0.1 eV, and their lifetimes, which would smooth peaks and dips, are left out.", "A reflectance is a flat surface's at normal incidence, and the colour is that of its mirror reflection in daylight. They and ε are means over polarisations. The film is free-standing and has that mean ε, and the sunlight is AM1.5G. The sphere is far smaller than the wavelength, and a value for a range is a mean over photon energy.", "The lowest plasmon is taken as the first energy at which ε₁ rises through zero with an ε₂ under 2, or under 5 if that zero is sharp. The strongest peak of energy loss can lie far higher. Over 8 eV ε₁ often grazes zero, so the plasmon can be many eV wide, and another zero could have counted. Its energy hasn't been tested against measurement."], "values": {"unscreened_plasma_energy_of_free_electrons_eV": 2.08, "least_unscreened_plasma_energy_over_polarisations_eV": 1.12, "polarisation_of_plasmon_and_onset": "across c", "lowest_plasmon_eV": 13.27, "interband_onset_eV": null, "reflectance_percent": {"450 nm": 53, "550 nm": 46, "633 nm": 45, "650 nm": 45}, "permittivity_at_633_nm": {"ε1": 20, "ε2": 12}, "interband_ε2": {"0.5 eV": 6.0, "0.75 eV": 3.5, "1 eV": 3.7, "1.25 eV": 4.2, "1.5 eV": 4.7, "2 eV": 13, "3 eV": 28, "5 eV": 7.5}, "colour_CIELAB": {"L*": 74, "a*": 2, "b*": -7, "C*": 7}, "sunlight_absorbed_by_an_opaque_piece_percent": 58, "daylight_through_a_10_nm_film_percent": 25, "width_of_hyperbolic_range_eV": 0.07, "absorption_of_a_small_sphere_in_water_um2_per_um3": {"400 to 700 nm": 6.3, "700 to 1350 nm": 1.9}, "mean_interband_ε2_from_800_to_2500_nm": 4.1}, "structure": {"cell": {"a": 4.355, "c": 7.693}, "sites": [["Sr", "1a", 0, 0, 0], ["Al", "1b", "1/3", "2/3", 0.3499], ["Al", "1c", "2/3", "1/3", 0.5937], ["Sn", "1b", "1/3", "2/3", 0.7167], ["Si", "1c", "2/3", "1/3", 0.2612]], "relaxed_in": "r²SCAN", "starting_structure": "a calculated one from the Open Quantum Materials Database"}, "ground_state": {"method": "r²SCAN", "program": "dft", "energy_above_hull_meV_per_atom": 54, "magnetic_order": "none"}, "notes_on_the_results": {"notes": ["The free electrons' plasma energy is 2.08 eV (2.4 across c and 1.1 along c). The plasmon is given for light polarised across c, where the crystal conducts best. That polarisation's ε₁ first rises through zero at 0.65 eV, but with an ε₂ of 6.9 that is too damped to count as a plasmon. The lowest zero that is sharp, or has little loss, is the plasmon at 13.27 eV.", "Up to 8 eV, the mean ε₂ of the transitions between bands has a local peak of 31 at 2.9 eV. For light polarised across c, the ε₂ of the transitions between bands is already over 1 at 0.3 eV, the lowest energy that is looked at, so no onset is given. A clear window, in which it stays under 1 just above the plasmon, is looked for only where the plasmon lies under 5 eV.", "At 633 nm, depending on the polarisation, it reflects 43% across c and 49% along c, a contrast of 6 points.", "Between 0.5 and 5 eV, a small sphere of it in water absorbs with its most prominent peak at 0.63 eV, where its cross-section for each volume is 5.7 μm² per μm³ and ε is −1.2 + 7.3i for the polarisation that absorbs most. By 5 eV that cross-section has risen further, to 47. The sphere's plasmon needs ε₁ near −3.5 and a small ε₂.", "From 0.3 eV, the lowest energy that is looked at, to 0.37 eV the crystal is hyperbolic: ε₁ is negative for one polarisation and positive for another, and in both larger in size than ε₂. The loss matters least at 0.31 eV, where ε is −38 + 31i across c and 6.1 + 4.8i along c. Its upper end is set by the negative ε₁, and just beyond it ε is −23 + 23i across c."]}, "run_times": {"this_property": ["r²SCAN single point with independent-particle optics (5 atoms, 576 k-points, 59 bands, k·p interpolation between the k-points): 62 s on 4 vCPUs (Intel Xeon)."]}}